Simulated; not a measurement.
{"formula": "Gd2Si2O7", "space_group": "P4_12_12", "property": "orbital make-up of the electronic states", "method": {"name": "r²SCAN, with Löwdin's projections of the states", "program": "our DFT code", "known_error": "In our tests on 61 crystals, our DFT code and VASP agreed within 0.05 eV on a centre and 1 point on a share nine times in ten, but another choice of orbitals often changes a share by 10 to 60% of itself, and typically moves a centre by 0.1 eV, or by 0.3 for an early metal's d and 0.7 for a metal's p."}, "notes": ["Our DFT code projects the states on free atoms' orbitals, made orthogonal by Löwdin's method, and our own script averages over energy, so counts and shares are approximate.", "A shell's centre is the mean energy of the middle 80% of its filled states, over all its element's atoms, and its marks are the means around their 10% and 90% points. Its count includes its share of the bonds, so a formally empty shell has one too.", "What a shell has below the lowest energy that is counted, as in the 2s bands of N, O and F, is left out, so its count can be short.", "r²SCAN puts Gd's filled 4f states about 3 eV too high, and its empty ones too low.", "Energies are from the valence-band top, and states are counted down to −12 eV. A shell may have gaps between its marks, so its centre is a mean and needn't be a level. Weight in a distant band can pull a mark far out, and the centre too.", "The shares of the highest filled and the lowest empty state are means over any states that are degenerate with them. Those within 0.3 eV can differ, since a flatter band nearby can outweigh that state.", "The rest of the states lies in shells that aren't named, such as most elements' outer s, or in no orbital, as between the atoms. Most metals' empty p shells aren't projected on, so their neighbours' counts and shares take in part of that weight.", "The d shell of Gd is wide enough to take in part of the neighbours' states, so its weight in the filled states can be too high.", "These states are calculated without spin–orbit coupling, which would split Gd 4f.", "The remaining notes are on the crystal's structure and ground state.", "The gap in r²SCAN is typically 20 to 30% too narrow, by our tests.", "r²SCAN can choose the wrong magnetic order, or give one to a crystal that really has none."], "caution": "The crystal's structure or ground state is in some doubt; see the notes after the results.", "structure": {"cell": {"a": 6.729, "c": 12.237}, "sites": [["Gd", "8b", 0.1208, 0.3471, 0.1169], ["Si", "8b", 0.0966, 0.1561, 0.6252], ["O", "4a", 0.8152, 0.8152, 0], ["O", "8b", 0.0211, 0.0661, 0.8784], ["O", "8b", 0.0497, 0.6653, 0.1731], ["O", "8b", 0.1385, 0.2957, 0.3007]], "relaxed_in": "r²SCAN", "starting_structure": "a calculated one from the Open Quantum Materials Database"}, "values": {"filled_shells": {"Gd 5d": {"electrons_per_atom": 1.1, "centre_eV": -2.71, "lower_mark_eV": -4.8, "upper_mark_eV": -0.8}, "Gd 4f": {"electrons_per_atom": 7.1, "centre_eV": -1.95, "lower_mark_eV": -2.4, "upper_mark_eV": -1.3}, "Si 3p": {"electrons_per_atom": 0.9, "centre_eV": -3.87, "lower_mark_eV": -5.6, "upper_mark_eV": -1.9}, "O 2p": {"electrons_per_atom": 5.0, "centre_eV": -2.22, "lower_mark_eV": -4.9, "upper_mark_eV": -0.4}}, "shares_within_0.3_eV_of_the_valence_band_top_percent": {"O 2p": 91, "Gd 4f": 5, "Gd 5d": 2, "the rest": 2}, "shares_within_0.3_eV_of_the_conduction_band_bottom_percent": {"Gd 4f": 96, "Gd 5d": 2, "O 2p": 1, "the rest": 1}, "shares_of_the_highest_filled_state_percent": {"O 2p": 93, "Gd 4f": 3, "Gd 5d": 1, "the rest": 2}, "shares_of_the_lowest_empty_state_percent": {"Gd 4f": 91, "Gd 5d": 6, "O 2p": 1, "the rest": 1}}, "ground_state": {"method": "r²SCAN", "program": "our DFT code", "energy_above_hull_meV_per_atom": 12, "magnetic_order": "antiferromagnetic", "kind_of_order_is_decided_in_this_method": false}, "notes_on_the_results": {"notes": ["The remaining notes are on the crystal's structure and ground state.", "The crystal lies 12 meV per atom above another structure of this formula, a measured one (COD 8103805) in space group P-1.", "The magnetic order is undecided, since the lowest states are too close to rank with confidence."]}, "run_times": {"this_property": ["Our DFT code, r²SCAN single point with density of states (44 atoms, 48 k-points, 405-point k-mesh for the density of states, spin-polarised): 7.4 min on 16 vCPUs (AMD EPYC)."]}}